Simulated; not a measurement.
{"what": "the F 1s and Hf 4f XPS lines at a defect", "defect": "F in place of O", "place": "4.4 Å from the electrode's outer plane at interface 1, in the monoclinic HfO₂", "stack": "monoclinic HfO₂(010) between TiN(001) electrodes", "model": "The clean cell has 288 atoms and an area of 107 Å², with sides of 10.6 and 10.7 Å. It repeats the electrode and the oxide with no vacuum, so it's a shorted capacitor with two interfaces, whose outer planes of metal are 21.5 Å apart. The electrode is 5 atomic planes of rock-salt TiN(001). It's strained by +2.5% and −3.0% in the plane, to fit the oxide, which has r²SCAN's lattice. The oxide has its exact formula, with no further oxygen for the electrode. From interface 1 to 2, its planes of 8 cations have 12, 12, 16, 16, 16, 16, 13 and 11 O atoms before, between and after them. The electrode has drawn O outwards, so that the oxide's outer layers are rebuilt and have O vacancies of their own. The learned potential PET-MAD annealed its faces from 2200 K, with springs that kept the electrode whole and the layers from mixing. r²SCAN took the lowest of 3 such stacks, tried 14 local disturbances on it (none of the last round lowered it by over 0.06 eV), and relaxed its atoms and period. It is one model, and a real interface has many structures. ", "method": "XPS binding energies by ΔSCF in VASP 6.6.1, with plane waves to 420 eV and PAW potentials, in the meta-GGA r²SCAN, the meta-GGA LAK and the GGA PBEsol, each self-consistent. A binding energy is the total energy with one core electron taken from one atom, less the ground state's, with the atoms held. The valence electrons relax about the hole. The hole is spherical and has no spin, and the other core electrons are frozen, so there are no multiplets, spin–orbit splittings, satellites or widths. The structures were relaxed beforehand in our DFT code's r²SCAN. The runs have the one k-point (¼, ¼, 0), 0.2 eV of Gaussian smearing and no spin. The electron goes to the Fermi level, so the cell stays neutral. The hole's periodic images are removed by this study's own model of a Gaussian charge between grounded plates, with the oxide's calculated optical permittivity. The metal's electrons screen the hole, partly on its own atom, whose gain is counted in the bands within about 1 eV of the Fermi level. Holes are made only in the metal and within about 5.5 Å of it, since in so small a cell a further one and its images can pull the oxide's conduction band down to the Fermi level. The defect has the lowest form that a search found near its site, from starts that were built by rule or proposed by learned potentials. It's named as it was built, and its bonds show what it became. Only a few of the added and near atoms have a hole. Most near ones were picked for a bond to an added atom or for the largest change of their potential in our DFT code, so they aren't typical. The Fermi level sets its charge. Its own images are removed by that model too, with the static permittivity and a charge that is fitted to the far atoms' levels. The PAW files are F, Hf_sv_GW, N, O and Ti_sv. Where mixing didn't settle, a run went on by direct minimisation, and any error from FEXCP is that first try's.", "known_errors": "Against measurements, this study's HSE06 values (r²SCAN's at metals) were off on average by 0.32 eV (28.4%) in 55 shifts of atoms at interfaces or defects (with the right sign in 50 of the 51 of 0.3 eV or more), 0.33 eV (12.1%) in 16 shifts between layers (with the right sign in 16 of the 16 of 0.3 eV or more) and 0.42 eV (42% of a typical shift of 1 eV) in 38 lines counted from another element's or from a metal's Fermi level. Our marks are 25% with nine right signs in ten for each of the first two groups, and 0.5 eV for the third. By those, the first misses. Without GeO₂'s values, whose miss led us to change Ge's PAW file, the first group was 0.29 eV (26.6%) off, and the first misses. 49 more measured values have no calculated one. A measured peak's assignment to a bonding is itself often inferred, and some were measured on another shell, as Ga's and Ge's 3d. As a test of the frozen core, HSE06's shifts between gas molecules were set against all-electron ΔSCF in PySCF: F 1s was, on average over 9 shifts, 0.05 eV (3%) off, mostly too large; Hf 4f was, on average over 3 shifts, 0.29 eV (21%) too large. The oxide's binding energies include this model's interface dipole, and are probably too high: against 18 measurements, such stacks' barriers for electrons in our DFT code's HSE06 were 0.8 eV off on average (25%) with oxidised interfaces and 1.3 eV (42%) with stoichiometric ones, mostly too low. In r²SCAN, in two stacks on Ru, a 4 × 4 mesh of k-points lowered the metal's line by 0.12 to 0.13 eV, which can be most of a metal atom's shift, and six of the oxide's by up to 0.06 eV (6% of a shift of 1 eV). In four stacks, twice the area moved eight of the oxide's lines by −0.07 to +0.12 eV. It raised most those whose hole draws part of an electron into the oxide, as happens where the barrier is low. ", "notes": ["With the defect, 16 bonds beyond the defect's own atoms have formed or broken, so the changes include a rearrangement of the stack.", "The electrode has drawn O outwards, so that the oxide's outer layers are rebuilt and have O vacancies of their own. ", "No value is given where the hole and its periodic images pull an empty level of the oxide down to the Fermi level, and so draw electrons from the metal, which sudden photoemission need not do. That is so in r²SCAN, LAK and PBEsol for Hf254 in the clean stack, Hf156 in the clean stack, Hf253 in the clean stack, Hf153 in the clean stack, F289 with the defect and Hf153 with the defect."], "conventions": "A shift is positive where the binding energy is higher, and counts from a layer's mean line in the clean stack: Hf 4f from that of the monoclinic HfO₂(010). A mean line is that of the layer's regular inner atoms, with their mean initial state and the mean screening of up to three of them. In the oxide they are those 3 to 5.5 Å from the metal, which screens them more than it would a thick film, and so unevenly that this zero is uncertain by a few tenths of an eV. A shift's initial-state part is that of the core's Kohn–Sham level in the ground state, and its final-state part is the rest, which comes from how the hole is screened. Each binding energy is calculated as a difference from the same line in a gas, and put on an absolute scale by the measured F 1s at 694.23 eV in HF (as given in Huang, J. Chem. Theory Comput., 20, 7990, 2024). A shift uses no measured value. Bader charges are our DFT code's, in r²SCAN, without the hole. Atoms keep their numbers in the clean stack. A depth counts from the plane that divides two layers, which an interface's own atoms can lie on either side of. Added atoms follow the last. A change is an atom's binding energy with the defect, less its own in the clean stack. Places in Å count from the defect's centre, with z across the layers.", "mean_lines_of_the_clean_stack": [{"line": "Hf 4f", "layer": "monoclinic HfO₂(010)", "inner_atoms": 9, "of_which_a_hole_counts_in_the_mean": 0, "shift_eV": "the zero", "standard_deviation_of_their_initial_state_shifts_in_PBEsol_eV": 0.33}], "the_same_atoms_in_the_clean_stack": [{"atom": "Hf153", "place": "5.5 Å into the monoclinic HfO₂(010) from the electrode's outer plane at interface 1", "bonds_angstrom": {"O161": 1.95, "O148": 2.004, "O169": 2.025, "O149": 2.05, "O166": 2.141}, "bader_charge": 2.66}], "with_the_defect": [{"place": "4.4 Å into the monoclinic HfO₂(010) from the electrode's outer plane at interface 1", "new_bonds_angstrom": {"N102–Hf136": 2.6, "N109–Hf131": 2.15, "O123–Hf131": 2.1, "O128–Hf131": 2.28, "Hf131–O151": 2.12, "O137–Hf157": 2.16, "O138–Hf153": 2.05, "O140–Hf158": 2.29, "Hf153–O174": 2.34, "Hf153–F289": 2.18, "Hf160–F289": 2.23}, "broken_bonds_angstrom": {"N99–Hf131": 3.74, "O121–Hf131": 4.96, "O127–Hf131": 4.58, "Hf135–O150": 3.11, "Hf136–O151": 3.06, "Hf153–O169": 3.07, "Hf157–O172": 2.99}, "atoms_with_a_hole": [{"atom": "F289", "which": "added", "place": "4.4 Å into the monoclinic HfO₂(010) from the electrode's outer plane at interface 1", "bonds_angstrom": {"Hf153": 2.181, "Hf160": 2.234}, "bond_angles_degrees": [102], "bader_charge": -0.81}, {"atom": "Hf153", "which": "bonded to the added F", "place": "5.4 Å into the monoclinic HfO₂(010) from the electrode's outer plane at interface 1", "bonds_angstrom": {"O161": 1.986, "O138": 2.047, "O166": 2.078, "O149": 2.102, "F289": 2.181, "O174": 2.343}, "bader_charge": 2.72}], "near_atoms_angstrom": {"F289": [0.0, 0.0, 0.0], "Hf153": [-0.58, -1.84, 1.01], "Hf160": [1.58, 0.8, 1.36], "O166": [-0.02, -0.4, 2.4], "O127": [1.25, -0.62, -2.37], "O150": [2.75, -0.46, 0.17], "O152": [1.79, 2.25, -0.08], "Hf135": [1.55, 1.42, -2.0], "O139": [-0.45, 1.81, -2.29], "O138": [0.83, -2.88, -0.05], "O149": [-2.37, -2.05, -0.06], "O175": [0.48, 2.06, 2.75], "Hf134": [1.07, -2.55, -2.17], "O121": [-1.03, -2.58, -2.32], "O169": [-2.73, -0.2, 2.45], "O143": [-3.0, 0.22, -2.21], "O163": [-2.17, 2.26, 2.11]}, "PBEsol's initial-state changes of the near atoms' lines, with no hole, eV": {"Hf153 4f": 0.49, "Hf160 4f": 0.0, "O166 1s": -0.02, "O127 1s": -0.69, "O150 1s": -0.28, "O152 1s": 0.19, "Hf135 4f": -0.1, "O139 1s": -0.01, "O138 1s": 0.77, "O149 1s": 0.0, "O175 1s": -0.15, "Hf134 4f": 0.02, "O121 1s": -0.41, "O169 1s": -0.79, "O143 1s": -0.02, "O163 1s": -0.18}}], "median minutes for one hole on 32 CPUs, with each functional starting from the last one's orbitals": {"PBEsol": 20.9, "r²SCAN": 22.8, "LAK": 33.8}, "run_times": ["single points of the ground state in VASP, in PBEsol, then r²SCAN, then LAK, 2 runs (288 atoms): 2,924 to 6,211 s each on 32 vCPUs (AMD EPYC, Intel Xeon).", "single points with a core hole in VASP, in PBEsol, then r²SCAN, then LAK, 6 runs (288 atoms): 2,217 to 11,278 s each on 32 vCPUs (AMD EPYC, Intel Xeon)."]}